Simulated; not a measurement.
{"formula": "AlSiTe", "space_group": "R-3m", "property": "electronic permittivity and Born charges", "method": {"name": "HSE06 perturbation theory, with the ions held, on the structure from r²SCAN+rVV10", "program": "dft", "known_error": "In our tests of HSE06 on 19 crystals without moments, the electronic permittivity was typically 2% from the measured one, and at worst 35% too low."}, "notes": ["Those differ slightly, which adds to the error of any difference between the runs, and can by itself fail a check.", "The indices and the reflectance, at normal incidence, hold well below the gap and above the vibrations, and the polarisability is by Clausius and Mossotti's relation. A single permittivity is a mean over directions, and the single index and the reflectance follow from the mean electronic permittivity. The principal indices are listed lowest first, and the birefringence is their spread.", "Tensors have x along a and y in the plane of a and b, and a Born tensor is that of the atom at its site's listed position, with a row for each direction of the field.", "The structure's stability wasn't tested in HSE06.", "The values leave out spin–orbit coupling.", "The remaining notes are on the crystal's structure and ground state.", "Without spin–orbit coupling, a narrow gap in r²SCAN+rVV10 of a compound of Sb, Te, Hg or Tl can be too wide as well as too narrow."], "caution": "Some of these results are doubtful; see the notes after them.", "structure": {"cell": {"a": 3.993, "c": 35.346}, "sites": [["Al", "6c", 0, 0, 0.2458], ["Si", "6c", 0, 0, 0.177], ["Te", "6c", 0, 0, 0.3842]], "relaxed_in": "r²SCAN+rVV10", "starting_structure": "a calculated one, made by putting other elements into a structure from the Materials Project or the Crystallography Open Database and relaxing it with the learned potential PET-OMat"}, "values": {"electronic_permittivity": 8.0, "refractive_index": 2.83, "principal_refractive_indices": [2.566, 2.951, 2.951], "birefringence": 0.385, "reflectance_below_the_gap": 0.228, "electronic_polarisability_Å3_per_formula_unit": 13.6, "electronic_permittivity_tensor": [[8.71, 0, 0], [0, 8.71, 0], [0, 0, 6.59]], "born_charges_e": [{"site": "Al", "mean": 1.85, "tensor": [[2.14, 0, 0], [0, 2.14, 0], [0, 0, 1.28]]}, {"site": "Si", "mean": -0.22, "tensor": [[-0.13, 0, 0], [0, -0.13, 0], [0, 0, -0.42]]}, {"site": "Te", "mean": -1.63, "tensor": [[-2.01, 0, 0], [0, -2.01, 0], [0, 0, -0.86]]}]}, "ground_state": {"method": "r²SCAN+rVV10", "program": "dft", "energy_above_hull_meV_per_atom": 0, "magnetic_order": "none"}, "notes_on_the_results": {"notes": ["The field's k-mesh was a little too coarse. So HSE06's response is corrected by two thirds of the change that r²SCAN shows from that mesh to a converged one, since HSE06's electronic permittivity changed by about that share in our tests. Uncorrected, the mean electronic permittivity is 7.83.", "Where the gap without exact exchange is narrow or closed, as it is here, HSE06's electronic permittivity can be far off."]}, "run_times": {"this_property": ["HSE06 single point (6 atoms, 49 k-points): 8 s on 16 vCPUs (AMD EPYC).", "HSE06 DFPT permittivity and Born charges with their ground state (6 atoms, 49 k-points): 8.8 min on 16 vCPUs (AMD EPYC).", "r²SCAN DFPT permittivity and Born charges with their ground state (6 atoms, 49 k-points): 66 s on 4 vCPUs (AMD EPYC).", "r²SCAN DFPT permittivity and Born charges with their ground state (6 atoms, 98 k-points, 392-point k-mesh for the density and further k-points of its own for the field's response): 31 s on 4 vCPUs (Intel Xeon 6975P-C).", "Together these used 2.5 vCPU-hours."]}}